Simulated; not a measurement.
{"formula": "Y6Si2SeS3", "space_group": "C2/m", "property": "relaxed structure and formation energy", "method": {"name": "r²SCAN", "program": "dft", "known_error": "On compounds other than oxides and halides in our tests, it missed measured formation enthalpies by 0.06 eV per atom and volumes by 1.6% on average. Its competing phases and elements may have used any of our builds. Put on one zero, their energies agreed within 0.13 meV per atom in nine of ten, but about one magnetic run in fifty ended in another state."}, "notes": ["A learned potential took the relaxation's first steps, and DFT finished it. No distortion of lower symmetry was looked for, except any that an order of spins or orbitals brings, so the crystal may be unstable against one.", "The hull is built from a list of measured and predicted phases of these elements, in the same method. Most of those were relaxed by a learned potential and then loosely by DFT, which in a few left the potential's cell as it was.", "In our tests the cohesive energies of 22 transition metals missed by 0.4 eV per atom on average, and a compound carries its elements' errors in proportion.", "The states at the Fermi level are averaged over about 0.1 eV.", "A label such as Y1 counts that element's sites, in the structure's order.", "The formation energy is relative to hcp Y (ferromagnetic in r²SCAN, unlike the real metal; the moments lower that metal by about 40 meV per Y atom), diamond Si, trigonal Se and orthorhombic S₈.", "Our list of phases has no other structure of this formula, so none was compared."], "values": {"formation_energy_eV_per_atom": -1.82, "energy_above_hull_meV_per_atom": 29, "cohesive_energy_eV_per_atom": 5.61, "band_gap_eV": 0.0, "states_at_fermi_level_per_eV_per_atom": 0.27, "unenhanced_sommerfeld_coefficient_mJ_per_K2_per_mol_of_atoms": 0.63, "density_g_per_cm3": 4.58, "volume_Å3_per_atom": 23.12, "magnetic_order": "none", "dimensions_of_bonding": 3, "is_polar": false, "nearest_neighbours_Å": {"Y–Si": 2.77, "Y–S": 2.79, "Y–Se": 2.9}, "neighbours": {"Y1": "3 Si at 2.84 Å and 3 S (1 at 2.86 and 2 at 2.88 Å)", "Y2": "2 Si at 2.80 Å, 3 S (1 at 2.84 and 2 at 2.87 Å) and 1 Se at 2.90 Å", "Y3": "1 Si at 2.77 Å, 3 S (2 at 2.79 and 1 at 2.87 Å) and 2 Se at 2.91 Å", "Si": "6 Y (1 at 2.77, 2 at 2.80 and 3 at 2.84 Å) [octahedron]", "Se": "6 Y (2 at 2.90 and 4 at 2.91 Å) [SeY₆ octahedron]", "S1": "6 Y (4 at 2.79 and 2 at 2.86 Å) [SY₆ octahedron]", "S2": "6 Y (1 at 2.84, 3 at 2.87 and 2 at 2.88 Å) [SY₆ octahedron, angles 88 to 94°]"}, "shortest_distances_of_other_pairs_Å": {"Y–Y": 3.87}, "lowest_mixture_of_other_formulas": [{"formula": "Y3SiS2", "space_group": "Immm", "share_of_atoms": 0.75, "formation_energy_eV_per_atom": -1.88, "structure_is_from": "the Materials Project"}, {"formula": "Y3SiSe2", "space_group": "Immm", "share_of_atoms": 0.25, "formation_energy_eV_per_atom": -1.754, "structure_is_by_analogy": true}], "energy_above_that_mixture_meV_per_atom": 29}, "structure": {"cell": {"a": 17.52, "b": 4.025, "c": 8.07, "beta": 102.86}, "sites": [["Y", "4i", 0.1674, 0, 0.582], ["Y", "4i", 0.1699, 0, 0.0929], ["Y", "4i", 0.496, 0, 0.738], ["Si", "4i", 0.3337, 0, 0.667], ["Se", "2a", 0, 0, 0], ["S", "2c", 0, 0, 0.5], ["S", "4i", 0.3362, 0, 0.1637]], "relaxed_in": "r²SCAN", "before_relaxation": {"source": "a calculated one from the Alexandria database", "space_group": "C2/m", "cell": {"a": 17.54, "b": 4.03, "c": 8.078, "beta": 102.89}, "sites": [["Y", "4i", 0.1671, 0, 0.5824], ["Y", "4i", 0.17, 0, 0.0924], ["Y", "4i", 0.4963, 0, 0.7375], ["Si", "4i", 0.3334, 0, 0.6667], ["Se", "2a", 0, 0, 0], ["S", "2c", 0, 0, 0.5], ["S", "4i", 0.3361, 0, 0.1639]]}}, "notes_on_the_results": {"notes": ["Through its 3 S, Y1 shares edges with 3 Y, and corners with 9 Y (Y–S–Y 88 to 180°). Through its 1 Se and 3 S, Y2 shares edges with 5 Y, and corners with 10 Y (Y–S/Se–Y 87 to 180°). Through its 2 Se and 3 S, Y3 shares edges with 8 Y, and corners with 9 Y (Y–S/Se–Y 87 to 180°). That count leaves out Si.", "No lower state came from starting with parallel spins."]}, "run_times": {"relaxation_and_ground_state": ["The learned potential PET-MAD, first guess at the structure, which DFT may not use (12 atoms): 13 s on 4 vCPUs (AMD EPYC).", "r²SCAN single point, 2 runs (12 atoms): 7 s (36 k-points, spin-polarised) and 14 s (135 k-points, light settings) on 4 vCPUs (AMD EPYC).", "r²SCAN single point, 3 runs (12 atoms): from 6 s (135 k-points, spin-polarised, light settings) to 10 s (288 k-points) on 16 vCPUs (AMD EPYC), summing to 25 s.", "r²SCAN relaxation (12 atoms, 162 k-points, 5 steps): 14 s on 16 vCPUs (AMD EPYC).", "r²SCAN single point with band energies (12 atoms, 160 k-points, bands at 239 k-points): 13 s on 16 vCPUs (AMD EPYC).", "Together these used 16 vCPU-minutes."]}}